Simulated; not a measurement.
{"formula": "Ta3N5", "space_group": "Cmcm", "property": "the optical frequencies, with the atoms that move in each", "method": {"name": "lattice dynamics at Γ, starting from the crystal as relaxed in HSE06", "program": "our DFT code", "run_in": "HSE06", "as_run": ["Our DFT code calculated the vibrations at Γ by perturbation theory in HSE06, for the relaxed crystal. The force constants come from a coarser k-mesh than usual, and are corrected by the change that r²SCAN shows between the two."], "in_general": "The harmonic frequencies at the zone centre of the primitive cell are calculated in the ground state's own method and magnetic order, for a metal or an insulator. They leave out the longitudinal shift, anharmonicity and the rest of the zone, so they can't show that a crystal is stable. Against 15 or more crystals' measurements, r²SCAN's and HSE06's highest frequency was typically 2 or 3% off, more if soft. Our DFT code gives the force constants, or VASP the forces on displaced atoms, from which our own scripts take them. The scripts impose the crystal's symmetry and the acoustic sum rule, and find the modes."}, "notes": ["Our DFT code calculated the vibrations at Γ by perturbation theory in HSE06, for the relaxed crystal. The force constants come from a coarser k-mesh than usual, and are corrected by the change that r²SCAN shows between the two."], "values": {"lowest_optical_vibration_at_Γ_in_cm⁻¹": 89, "highest_vibration_at_Γ_without_the_longitudinal_shift_in_cm⁻¹": 911}, "structure": {"cell": {"a": 3.867, "b": 10.244, "c": 10.275}, "sites": [["Ta", "4c", 0, 0.1965, 0.25], ["Ta", "8f", 0, 0.1336, 0.5598], ["N", "4c", 0, 0.7631, 0.25], ["N", "8f", 0, 0.0469, 0.1185], ["N", "8f", 0, 0.3072, 0.0742]], "relaxed_in": "HSE06", "starting_structure": "a measured one from the Crystallography Open Database"}, "notes_on_the_results": {"notes": ["Optical vibrations at Γ in cm⁻¹, each with the element that has the largest share of its kinetic energy: 89 (93% Ta), 90 (96% Ta), 91 (93% Ta), 102 (99% Ta), 105 (97% Ta), 121 (99% Ta), 125 (99% Ta), 129 (97% Ta), 143 (99% Ta), 158 (94% Ta), 173 (91% Ta), 186 (97% Ta), 189 (100% N), 202 (94% Ta), 237 (97% Ta), 251 (96% N), 275 (96% Ta), 284 (86% N), 288 (95% N), 310 (94% N), 329 (95% N), 329 (91% N), 407 (95% N), 417 (96% N), 470 (94% N), 478 (96% N), 509 (98% N), 524 (98% N), 529 (97% N), 539 (100% N), 548 (98% N), 554 (97% N), 570 (97% N), 597 (99% N), 597 (98% N), 617 (99% N), 624 (99% N), 702 (99% N), 711 (96% N), 712 (99% N), 753 (99% N), 795 (99% N), 868 (98% N), 882 (99% N), 911 (100% N). In a polar crystal these are the transverse frequencies.", "Each element's frequency in cm⁻¹, if one of its atoms moved in every primitive cell, all in step, with the other atoms held, as a root mean square over sites and directions: Ta 177 and N 571. That leaves out the forces between an atom and its own copies, the nearest 3.9 Å away, so an atom that moved alone could be far faster. The root mean square of all the frequencies at Γ, with the three acoustic ones as zero, is 464 cm⁻¹."]}, "run_times": {"this_calculation": ["Our DFT code, HSE06 DFPT Γ-point phonons with their ground state (16 atoms, 24 k-points): 7.8 min on 16 vCPUs (AMD EPYC).", "Our DFT code, r²SCAN DFPT Γ-point phonons with their ground state, 2 runs (16 atoms): 53 s (24 k-points) and 2.3 min (80 k-points) on 16 vCPUs (AMD EPYC).", "Together these used 2.9 vCPU-hours."]}}